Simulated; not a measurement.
{"formula": "V2SbO6", "space_group": "P4_2nm", "property": "band gap", "method": {"name": "HSE06, without phonons or spin–orbit coupling", "program": "dft", "known_error": "In our tests on seven magnetic oxides of Ti or V, HSE06's gap was 0.9 to 2.2 eV wider than the measured one."}, "notes": ["HSE06 can hold up moments and open a false gap in a compound that is really a metal, as many with one d electron or a mixed valence are.", "HSE06 with spin–orbit coupling isn't set up here for magnets.", "Spin–orbit coupling, which is left out, may change this gap.", "The remaining notes are on the crystal's structure and ground state.", "r²SCAN+U can choose the wrong magnetic order, or give one to a crystal that really has none.", "With a U, an order of the d orbitals can distort a crystal far more than it really does."], "caution": "The crystal's structure or ground state is in some doubt; see the notes after the results.", "structure": {"cell": {"a": 4.559, "c": 9.171}, "sites": [["V", "2a", 0, 0, 0], ["V", "2a", 0, 0, 0.3318], ["Sb", "2a", 0, 0, 0.6657], ["O", "4c", 0.1946, 0.1946, 0.1622], ["O", "4c", 0.1945, 0.1945, 0.8346], ["O", "4c", 0.2034, 0.2034, 0.5006]], "relaxed_in": "r²SCAN+U (U = 1 eV on V)", "starting_structure": "a guess, made by putting other elements into another crystal's structure, and relaxing or resizing it with learned potentials"}, "values": {"band_gap_eV": 1.6, "gap_type": "indirect", "valence_top_at": "Z", "conduction_bottom_at": "R", "least_direct_gap_eV": 1.82, "least_direct_gap_at": "Z", "band_gap_with_spin_orbit_eV": null, "sizes_of_the_largest_moments_within_atomic_spheres_μB": {"V": 1.5}}, "ground_state": {"method": "r²SCAN+U", "program": "dft", "energy_above_hull_meV_per_atom": 0, "band_gap_eV": 0.36, "band_gap_with_spin_orbit_eV": 0.35, "magnetic_order": "antiferromagnetic", "kind_of_order_is_decided_in_this_method": false}, "notes_on_the_results": {"notes": ["The remaining notes are on the crystal's structure and ground state.", "The crystal's structure is within 0.1 Å of space group P4_2/mnm.", "The crystal's relaxation began in space group P4_2/mnm with 18 atoms in the primitive cell, and didn't keep that symmetry.", "The magnetic order is undecided, since the lowest states are too close to rank with confidence.", "The gap depends on the order: in r²SCAN+U and on the same k-points, another state, with a net moment of 3.0 μB per formula unit, has a gap that is 0.10 eV narrower."]}, "run_times": {"this_property": ["HSE06 single point with band energies (18 atoms, 75 k-points, bands at 4 k-points, spin-polarised): 3.2 min on 16 vCPUs (AMD EPYC)."]}}